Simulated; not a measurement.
{"formula": "BaCuSF", "space_group": "P4/nmm", "property": "relaxed structure and ground state", "method": {"name": "optB88-vdW", "program": "VASP 6.6.1", "in_general": "The crystal is relaxed with density functional theory in VASP, a plane-wave PAW code, using optB88-vdW, a nonlocal van der Waals functional, with spin. DFT starts from a learned potential's guess (PET-MAD or PET-OMat) where that lies near the starting structure, and from the starting structure too where the guess goes far. A few collinear magnetic orders are tried wherever a moment survives, and the relaxation keeps the starting symmetry unless such an order lowers it. All this is at 0 K, for perfectly ordered crystals, without zero-point energy, spin–orbit coupling or a Hubbard U. VASP gives the energies, forces and stresses, and our own optimiser moves the atoms and the cell, with the stress corrected for the finite cutoff."}, "values": {"volume_Å3_per_atom": 19.1, "density_g_per_cm3": 5.48, "formation_energy_eV_per_atom": -2.229, "band_gap_eV": 1.71, "least_direct_gap_eV": 1.71, "magnetic_order": "none"}, "structure": {"origin_choice": 2, "cell": {"a": 4.116, "c": 9.017}, "sites": [["Ba", "2c", 0.25, 0.25, 0.3209], ["Cu", "2a", 0.75, 0.25, 0], ["S", "2c", 0.25, 0.25, 0.8522], ["F", "2b", 0.75, 0.25, 0.5]], "relaxed_in": "optB88-vdW", "starting_structure": "a calculated one from the Materials Project", "before_relaxation": {"space_group": "P4/nmm", "origin_choice": 2, "cell": {"a": 4.13, "c": 9.106}, "sites": [["Ba", "2c", 0.25, 0.25, 0.3199], ["Cu", "2a", 0.75, 0.25, 0], ["S", "2c", 0.25, 0.25, 0.8565], ["F", "2b", 0.75, 0.25, 0.5]]}}, "notes_on_the_results": {"notes": ["Relaxed BaCuSF: space group P4/nmm, 8 atoms in the primitive cell, 19.10 Å³ per atom, 5.48 g/cm³", "Neighbours: Ba has 4 F at 2.62 Å and 4 S at 3.30 Å. Cu has 4 S at 2.45 Å and 4 Cu at 2.91 Å [CuS₄ tetrahedron, angles 107 to 114°]. S has 4 Cu at 2.45 Å and 4 Ba at 3.30 Å. F has 4 Ba at 2.62 Å. The shortest Ba–Cu distance is 3.55 Å.", "Formation energy: −2.229 eV per atom, from bcc Ba (space group Im-3m), fcc Cu (space group Fm-3m), orthorhombic S₈ (space group Fddd) and F₂ molecules.", "Magnetism: no moments survive from a start with parallel spins.", "Band gap (optB88-vdW): 1.71 eV, direct, at Γ."]}, "run_times": {"this_calculation": ["VASP, optB88-vdW single point, 2 runs (8 atoms): 41 s (128 k-points) and 50 s (32 k-points, spin-polarised, light settings) on 16 vCPUs.", "The learned potential PET-OMat, finite-difference Hessian to precondition DFT's relaxation (8 atoms): 9 s on 4 vCPUs (AMD EPYC).", "VASP, optB88-vdW relaxation (8 atoms, 32 k-points, 3 steps): 72 s on 16 vCPUs (AMD EPYC).", "VASP, optB88-vdW single point with band energies (8 atoms, 64 k-points, bands at 66 k-points): 80 s on 16 vCPUs (AMD EPYC).", "Together these used 65 vCPU-minutes."]}}